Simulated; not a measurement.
{"formula": "TlY2PuO8", "space_group": "Cmmm", "property": "refractive index and optical absorption", "method": {"name": "r²SCAN by independent particles, moved to HSE06's gap, without excitons, local fields, phonons or spin–orbit coupling", "program": "dft", "known_error": "We have no test on magnets, and in our tests on 54 other crystals with direct gaps over 1.2 eV, it missed the refractive index measured below the gap by 3% on average."}, "notes": ["In a magnet one shift for all transitions is crude, and those within an ion's own shell, which colour many such crystals, are missing. With Tl and Pu, spin–orbit coupling could lower the edge by anything from almost nothing to about 1.2 eV, and no value from this spectrum is corrected for that. If p, d or f levels of Tl and Pu form a band edge, spin–orbit coupling mixes them, which can brighten a weak or forbidden transition, though not one that parity forbids, and can shrink the spread between polarisations. r²SCAN misplaces the f levels of Pu, so the transitions from or to them are unreliable.", "Spin–orbit coupling, which is left out, splits a partly filled f shell, and may change the gap and this spectrum markedly.", "The onsets share the error of HSE06's gap. We have no test on such magnets, and in our tests on four magnetic dioxides of actinides HSE06 missed the measured gap by 0.3 eV on average.", "The remaining notes are on the crystal's structure and ground state.", "A partly filled 5f shell has several states in r²SCAN, and a calculation can end in one that is up to 0.1 eV per atom above the lowest, with another gap and another ranking of the magnetic orders.", "r²SCAN puts the filled 5f levels of plutonium too high and the empty ones too low, so the real gap may be much wider than r²SCAN's, as it was by 1.5 to 2 eV in our tests of three dioxides.", "With spin–orbit coupling a gap in r²SCAN is usually too narrow, so it needn't be nearer the real one than the gap without.", "r²SCAN can choose the wrong magnetic order, or give one to a crystal that really has none."], "caution": "The crystal's structure or ground state is in some doubt; see the notes after the results.", "values": {"refractive_index_at_long_wavelengths": 2.21, "electronic_permittivity": 4.88, "refractive_index_at_589_nm": 2.33, "refractive_index_at_589_nm_by_polarisation": {"along a": 2.4, "along b": 2.22, "along c": 2.37}, "birefringence_at_long_wavelengths": 0.157, "birefringence_at_589_nm": 0.188, "abbe_number": 11, "onset_of_direct_absorption_at_1_per_μm_eV": 3.08, "onset_above_band_gap_eV": 0.21, "onset_of_direct_absorption_at_10_per_μm_eV": 3.31, "direct_absorption_at_589_nm_per_μm": 0, "efficiency_of_an_ideal_solar_cell_0.5_μm_thick_by_direct_absorption_percent": 3.7}, "structure": {"cell": {"a": 6.811, "b": 7.201, "c": 7.143}, "sites": [["Tl", "2a", 0, 0, 0], ["Y", "4l", 0, 0.5, 0.2491], ["Pu", "2d", 0, 0, 0.5], ["O", "4g", 0.2983, 0, 0], ["O", "4h", 0.2933, 0, 0.5], ["O", "8n", 0, 0.1878, 0.293]], "relaxed_in": "r²SCAN", "starting_structure": "a calculated one from the Alexandria database"}, "ground_state": {"method": "r²SCAN", "program": "dft", "energy_above_hull_meV_per_atom": 91, "magnetic_order": "antiferromagnetic"}, "notes_on_the_results": {"notes": ["Every transition is moved up by 1.08 eV, which makes the least direct gap 2.87 eV, as in HSE06. That is also its band gap.", "The transition across r²SCAN's least direct gap is forbidden or nearly so: its Kane energy 2|p|²/m is under 0.01 eV. The first transition at that point whose mean Kane energy is 1 eV or more lies 2.57 eV higher.", "Some polarisation reaches 1 per μm at 3.07 eV, and at 3.23 eV all of them do, a spread of 0.16 eV. By axis, it is first reached at 3.07 eV along a, 3.22 eV along b and 3.13 eV along c.", "Up to 10 eV, the mean ε₂, smoothed by 0.1 eV, has peaks of 4.5 at 3.8 eV, 6.1 at 6.4 eV and 5.2 at 8.7 eV.", "Sunlight (AM1.5G) offers 2.6 mA/cm² above the band gap of 2.87 eV, of which a film 500 nm thick on a mirror, with no reflection at its front, absorbs 1.6. With only the radiative loss of a perfect absorber with that gap, a film's efficiency would be 3.7%.", "The remaining notes are on the crystal's structure and ground state.", "The ground state's moments on plutonium are the spins alone, without the orbital moments that spin–orbit coupling brings. The real moments on plutonium, and their order, may be quite different, or they may vanish."]}, "run_times": {"this_property": ["HSE06 single point with band energies, 2 runs (24 atoms, 24 k-points, bands at 4 k-points, spin-polarised): 8.3 to 8.5 min each on 16 vCPUs (Intel Xeon).", "PBEsol+U single point, 2 runs (24 atoms, 9 k-points, spin-polarised): 25 to 40 s each on 4 vCPUs (Intel Xeon).", "PBEsol+U search for the lowest filling of the orbitals (24 atoms, 9 k-points, spin-polarised, light settings): 2.3 min on 4 vCPUs (Intel Xeon).", "r²SCAN single point with independent-particle optics, 2 runs (24 atoms, 128 k-points, spin-polarised): 61 s (1 k-point for the optics, 79 empty bands) and 16 min (118 empty bands, k·p interpolation between the k-points) on 16 vCPUs (Intel Xeon).", "Together these used 9.3 vCPU-hours."]}}